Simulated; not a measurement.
{"series": "recombinative desorption, as the reaction changes (crystal: Ge; face: (001)-2×1; cover of the other sites: H; site: the two atoms of one dimer; top layers: with its top layer of Si)", "what_changes": "the reaction", "about": "These values are gathered from the members' own records, and the series may have further members that aren't given here. A pair of members is compared in the methods that have both. The methods disagree on it if two put it in opposite orders, each by more than any stated margin, and it's otherwise too close to tell if one is within that margin. Signs are counted likewise. A percentage is null where the mean size is within the margin. Agreement between methods doesn't show that they're right.", "quantities": [{"quantity": "the largest rise on the whole way from the reactants to the products, any desorption included, in eV", "methods_and_checks": ["Plane-wave PAW DFT on slabs in the DFT code, with no zero-point terms. A learned potential proposed the structures, r²SCAN+rVV10 converged them, and any other method is a single point on those. This sort of step missed our check against measurements. Against 6 measured barriers to the desorption of H₂ from Si, Ge and diamond, and of HCl and HBr from Ge, with zero-point terms added and the lowest of our mechanisms for each, r²SCAN+rVV10 was off by 0.33 eV on average (15% of their mean size), and too high in 4. On the same structures the error was 0.34 eV (15%) in HSE06-D3(BJ), 0.43 eV (19%) in rev-vdW-DF2, 0.49 eV (21%) in RPBE. Of 8 differences over 0.3 eV between those cases, r²SCAN+rVV10 had the right sign in 8, and was off by 0.63 eV (39%) on average. Most of the references rest on desorption peaks with an assumed prefactor, and are uncertain by about 15%. The largest misses, on diamond, are each for one mechanism. RPBE has no dispersion term, so can put a state that dispersion binds, as it does a large adsorbed molecule, far too high. The methods' agreement is therefore also counted without it. A value “on a cluster” is a hybrid's on the slab, corrected to the named method on a cluster that is cut from it, and so isn't independent of that hybrid's."], "members": [{"member": "Cl* + H* → HCl(g), at the two atoms of one dimer (Si–Cl and Si–H)", "note": "No saddle was found.", "r²SCAN+rVV10": 3.01, "HSE06-D3(BJ)": 2.95, "rev-vdW-DF2": 2.7, "RPBE": 2.43, "ωB97M-V on a cluster": 3.1}, {"member": "H* + H* → H₂(g), at the two atoms of one dimer (Si–H and Si–H)", "r²SCAN+rVV10": 2.64, "HSE06-D3(BJ)": 2.6, "rev-vdW-DF2": 2.42, "RPBE": 2.44, "ωB97M-V on a cluster": 2.84}], "agreement": {"margin": 0.03, "all methods but RPBE and ωB97M-V on a cluster": {"on_each_member's_sign": {"agree": 2, "disagree": 0}, "on_each_pair's_order": {"agree": 1, "disagree": 0}}, "all methods": {"on_each_member's_sign": {"agree": 2, "disagree": 0}, "on_each_pair's_order": {"agree": 0, "disagree": 0, "too_close_to_tell": 1}}, "HSE06-D3(BJ) against r²SCAN+rVV10": {"on_each_member's_sign": {"agree": 2, "disagree": 0}, "on_each_pair's_order": {"agree": 1, "disagree": 0}, "mean_difference": -0.05, "mean_absolute_difference_as_percent_of_the_mean_size": 1.8, "mean_absolute_difference_in_changes_between_members_as_percent_of_their_mean_size": 5.4}, "rev-vdW-DF2 against r²SCAN+rVV10": {"on_each_member's_sign": {"agree": 2, "disagree": 0}, "on_each_pair's_order": {"agree": 1, "disagree": 0}, "mean_difference": -0.265, "mean_absolute_difference_as_percent_of_the_mean_size": 9.4, "mean_absolute_difference_in_changes_between_members_as_percent_of_their_mean_size": 24.3}, "RPBE against r²SCAN+rVV10": {"on_each_member's_sign": {"agree": 2, "disagree": 0}, "on_each_pair's_order": {"agree": 0, "disagree": 0, "too_close_to_tell": 1}, "mean_difference": -0.39, "mean_absolute_difference_as_percent_of_the_mean_size": 13.8, "mean_absolute_difference_in_changes_between_members_as_percent_of_their_mean_size": 102.7}, "ωB97M-V on a cluster against r²SCAN+rVV10": {"on_each_member's_sign": {"agree": 2, "disagree": 0}, "on_each_pair's_order": {"agree": 1, "disagree": 0}, "mean_difference": 0.145, "mean_absolute_difference_as_percent_of_the_mean_size": 5.1, "mean_absolute_difference_in_changes_between_members_as_percent_of_their_mean_size": 29.7}}}, {"quantity": "the reaction energy, in eV", "methods_and_checks": ["Plane-wave PAW DFT on slabs in the DFT code, with no zero-point terms. A learned potential proposed the structures, r²SCAN+rVV10 converged them, and any other method is a single point on those. This sort of step missed our check against measurements. Against 6 measured barriers to the desorption of H₂ from Si, Ge and diamond, and of HCl and HBr from Ge, with zero-point terms added and the lowest of our mechanisms for each, r²SCAN+rVV10 was off by 0.33 eV on average (15% of their mean size), and too high in 4. On the same structures the error was 0.34 eV (15%) in HSE06-D3(BJ), 0.43 eV (19%) in rev-vdW-DF2, 0.49 eV (21%) in RPBE. Of 8 differences over 0.3 eV between those cases, r²SCAN+rVV10 had the right sign in 8, and was off by 0.63 eV (39%) on average. Most of the references rest on desorption peaks with an assumed prefactor, and are uncertain by about 15%. The largest misses, on diamond, are each for one mechanism. RPBE has no dispersion term, so can put a state that dispersion binds, as it does a large adsorbed molecule, far too high. The methods' agreement is therefore also counted without it. A value “on a cluster” is a hybrid's on the slab, corrected to the named method on a cluster that is cut from it, and so isn't independent of that hybrid's."], "members": [{"member": "Cl* + H* → HCl(g), at the two atoms of one dimer (Si–Cl and Si–H)", "r²SCAN+rVV10": 3.01, "HSE06-D3(BJ)": 2.95, "rev-vdW-DF2": 2.7, "RPBE": 2.43, "ωB97M-V on a cluster": 3.1}, {"member": "H* + H* → H₂(g), at the two atoms of one dimer (Si–H and Si–H)", "r²SCAN+rVV10": 2.15, "HSE06-D3(BJ)": 2.12, "rev-vdW-DF2": 1.84, "RPBE": 1.75, "ωB97M-V on a cluster": 2.27}], "agreement": {"margin": 0.03, "all methods but RPBE and ωB97M-V on a cluster": {"on_each_member's_sign": {"agree": 2, "disagree": 0}, "on_each_pair's_order": {"agree": 1, "disagree": 0}}, "all methods": {"on_each_member's_sign": {"agree": 2, "disagree": 0}, "on_each_pair's_order": {"agree": 1, "disagree": 0}}, "HSE06-D3(BJ) against r²SCAN+rVV10": {"on_each_member's_sign": {"agree": 2, "disagree": 0}, "on_each_pair's_order": {"agree": 1, "disagree": 0}, "mean_difference": -0.045, "mean_absolute_difference_as_percent_of_the_mean_size": 1.7, "mean_absolute_difference_in_changes_between_members_as_percent_of_their_mean_size": 3.5}, "rev-vdW-DF2 against r²SCAN+rVV10": {"on_each_member's_sign": {"agree": 2, "disagree": 0}, "on_each_pair's_order": {"agree": 1, "disagree": 0}, "mean_difference": -0.31, "mean_absolute_difference_as_percent_of_the_mean_size": 12.0, "mean_absolute_difference_in_changes_between_members_as_percent_of_their_mean_size": 0.0}, "RPBE against r²SCAN+rVV10": {"on_each_member's_sign": {"agree": 2, "disagree": 0}, "on_each_pair's_order": {"agree": 1, "disagree": 0}, "mean_difference": -0.49, "mean_absolute_difference_as_percent_of_the_mean_size": 19.0, "mean_absolute_difference_in_changes_between_members_as_percent_of_their_mean_size": 20.9}, "ωB97M-V on a cluster against r²SCAN+rVV10": {"on_each_member's_sign": {"agree": 2, "disagree": 0}, "on_each_pair's_order": {"agree": 1, "disagree": 0}, "mean_difference": 0.105, "mean_absolute_difference_as_percent_of_the_mean_size": 4.1, "mean_absolute_difference_in_changes_between_members_as_percent_of_their_mean_size": 3.5}}}]}